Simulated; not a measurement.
{"formula": "YNiGa", "space_group": "Pnma", "property": "surface energy and work function", "of": {"face": "(1 0 1)", "termination": "Y, with YNi at 0.15 Å beneath it as cut"}, "method": {"name": "r²SCAN on a slab", "program": "dft", "known_error": "In our r²SCAN tests, work functions were 0.2 eV too low on average and up to 0.7 (37 faces of 16 crystals), and five elements' mean surface energies within 21% of measurement; compounds' are untested."}, "notes": ["The slab has no spin, so any moment that Ni would take up at the face is left out.", "The surface stress is rough: in our test on one face of a metal, it went from 0.8 to 1.9 N/m with the mesh and the thickness.", "The cut breaks 14.0 Y–Ga (3.07 to 3.11 Å), 14.0 Y–Ni (2.85 to 3.15 Å), 14.0 Y–Y (3.53 to 3.59 Å) and 4.7 Ni–Ga (2.51 Å) bonds per nm², for the two new faces together.", "The slab is bare and stoichiometric. A learned potential (PET-OMat) chose its cut and starting positions, from which r²SCAN relaxed it. A reconstruction may have been missed, and no other thickness was tried."], "caution": "The crystal's structure or ground state is in some doubt; see the notes after the results.", "structure": {"cell": {"a": 6.901, "b": 4.292, "c": 7.221}, "sites": [["Y", "4c", 0.0163, 0.25, 0.199], ["Ni", "4c", 0.298, 0.25, 0.9108], ["Ga", "4c", 0.182, 0.25, 0.582]], "relaxed_in": "r²SCAN", "starting_structure": "a calculated one from the Materials Project", "slab": {"atoms": 36, "thickness_A": 15.0, "surface_cell": {"a": 4.29, "b": 9.99, "gamma": 90.0}}}, "values": {"surface_energy_J_per_m2": 1.15, "work_function_eV": 2.98, "tensile_surface_stress_averaged_over_directions_N_per_m": 0.9, "outer_atoms_move_out_from_slab_middle_A": {"Y": -0.13}}, "ground_state": {"method": "r²SCAN", "program": "dft", "energy_above_hull_meV_per_atom": 0, "magnetic_order": "none"}, "notes_on_the_results": {"notes": ["The remaining notes are on the crystal's structure and ground state.", "Learned potentials relaxed some other structures of this formula and put them higher, and DFT didn't calculate them, so one may still be lower."]}, "run_times": {"this_property": ["The learned potential PET-OMat, first guess at the structure, which DFT may not use (12 atoms): 9 s on 4 vCPUs (AMD EPYC).", "The learned potential PET-OMat, screening and relaxations of candidate slabs, 3 runs (at most 112 atoms): from 36 s (1 face) to 3.2 min (13 faces) on 16 vCPUs, summing to 4.4 min.", "r²SCAN relaxation in a fixed cell (36 atoms, 36 k-points, cell with vacuum, 6 steps): 5 s on one H100 GPU.", "r²SCAN single point, 3 runs: from 53 s (12 atoms, 1,040 k-points) to 94 s (36 atoms, 78 k-points, cell with vacuum) on 4 vCPUs, summing to 3.5 min.", "r²SCAN relaxation in a fixed cell, 3 runs (cell with vacuum): from 66 s (24 atoms, 45 k-points, 4 steps) to 3.3 min (48 atoms, 27 k-points, 5 steps) on 16 vCPUs (Intel Xeon), summing to 5.6 min.", "r²SCAN single point, 5 runs: from 16 s (12 atoms, 936 k-points) to 2.7 min (48 atoms, 52 k-points, cell with vacuum) on 16 vCPUs (Intel Xeon), summing to 5.7 min.", "Together these used 4.4 vCPU-hours and 5 s of an H100.", "These runs were for 4 cuts of its faces together."]}}